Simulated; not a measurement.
{"formula": "LiI", "space_group": "P6_3/mmc", "property": "orbital make-up of the electronic states", "method": {"name": "r²SCAN+rVV10, with Löwdin's projections of the states", "program": "our DFT code", "known_error": "In our tests on 61 crystals, our DFT code and VASP agreed within 0.05 eV on a centre and 1 point on a share nine times in ten, but another choice of orbitals often changes a share by 10 to 60% of itself, and typically moves a centre by 0.1 eV, or by 0.3 for an early metal's d and 0.7 for a metal's p."}, "notes": ["Our DFT code projects the states on free atoms' orbitals, made orthogonal by Löwdin's method, and our own script averages over energy, so counts and shares are approximate.", "A shell's centre is the mean energy of the middle 80% of its filled states, over all its element's atoms, and its marks are the means around their 10% and 90% points. Its count includes its share of the bonds, so a formally empty shell has one too.", "Energies are from the valence-band top, and states are counted down to −17 eV. A shell may have gaps between its marks, so its centre is a mean and needn't be a level. Weight in a distant band can pull a mark far out, and the centre too.", "The shares of the highest filled and the lowest empty state are means over any states that are degenerate with them. Those within 0.3 eV can differ, since a flatter band nearby can outweigh that state.", "These states are calculated without spin–orbit coupling, which would split I 5p.", "The remaining notes are on the crystal's structure and ground state.", "The gap of a halide in r²SCAN+rVV10 is typically 25 to 35% too narrow, by our tests.", "With spin–orbit coupling a gap in r²SCAN+rVV10 is usually too narrow, so it needn't be nearer the real one than the gap without."], "caution": "Some of these results are doubtful; see the notes after them.", "structure": {"cell": {"a": 4.195, "c": 6.93}, "sites": [["Li", "2a", 0, 0, 0], ["I", "2c", "1/3", "2/3", 0.25]], "relaxed_in": "r²SCAN+rVV10", "starting_structure": "a calculated one from the Materials Project"}, "values": {"filled_shells": {"I 5p": {"electrons_per_atom": 5.7, "centre_eV": -1.42, "lower_mark_eV": -2.8, "upper_mark_eV": -0.4}}, "shares_within_0.3_eV_of_the_valence_band_top_percent": {"I 5p": 99, "the rest": 1}, "shares_within_0.3_eV_of_the_conduction_band_bottom_percent": {"I 5p": 3, "the rest": 97}, "shares_of_the_highest_filled_state_percent": {"I 5p": 99, "the rest": 1}, "shares_of_the_lowest_empty_state_percent": {"I 5p": 3, "the rest": 97}}, "ground_state": {"method": "r²SCAN+rVV10", "program": "our DFT code", "energy_above_hull_meV_per_atom": 0, "magnetic_order": "none"}, "notes_on_the_results": {"notes": ["The rest of the states lies in shells that aren't named, such as most elements' outer s, or in no orbital, as between the atoms. At the conduction-band bottom it is so large that the named shells are a poor description. Most metals' empty p shells aren't projected on, so their neighbours' counts and shares take in part of that weight."]}, "run_times": {"this_property": ["Our DFT code, r²SCAN+rVV10 single point with density of states (4 atoms, 196 k-points, 1,800-point k-mesh for the density of states): 13 s on 4 vCPUs (AMD EPYC)."]}}